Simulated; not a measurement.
{"formula": "LaNbRu2", "space_group": "P4/mmm", "property": "orbital make-up of the electronic states", "method": {"name": "r²SCAN, with Löwdin's projections of the states", "program": "our DFT code", "known_error": "In our tests on 61 crystals, our DFT code and VASP agreed within 0.05 eV on a centre and 1 point on a share nine times in ten, but another choice of orbitals often changes a share by 10 to 60% of itself, and typically moves a centre by 0.1 eV, or by 0.3 for an early metal's d and 0.7 for a metal's p."}, "notes": ["Our DFT code projects the states on free atoms' orbitals, made orthogonal by Löwdin's method, and our own script averages over energy, so counts and shares are approximate.", "A shell's centre is the mean energy of the middle 80% of its filled states, over all its element's atoms, and its marks are the means around their 10% and 90% points. Its count includes its share of the bonds, so a formally empty shell has one too.", "Energies are from the Fermi level, and states are counted down to −12 eV, or −17 for La 5d and Nb 4d. A shell may have gaps between its marks, so its centre is a mean and needn't be a level. Weight in a distant band can pull a mark far out, and the centre too.", "Densities of states are of both spins, and are converged to about 5%, except beside narrow peaks and in dips. Those at the Fermi level are averaged over about 0.1 eV, so beside a steep edge they take in its tail.", "The rest of the states lies in shells that aren't named, such as most elements' outer s, or in no orbital, as between the atoms. Most metals' empty p shells aren't projected on, so their neighbours' counts and shares take in part of that weight.", "The d shell of La is wide enough to take in part of the neighbours' states, so its weight in the filled states and at the Fermi level can be too high.", "The f shell of La is empty in the free atom, so its count is mixed in from other states, and its weight in the filled states and at the Fermi level depends much on the projection."], "structure": {"cell": {"a": 3.191, "c": 7.375}, "sites": [["La", "1a", 0, 0, 0], ["Nb", "1b", 0, 0, 0.5], ["Ru", "2h", 0.5, 0.5, 0.3008]], "relaxed_in": "r²SCAN", "starting_structure": "a calculated one from the Alexandria database"}, "values": {"filled_shells": {"La 5d": {"electrons_per_atom": 2.3, "centre_eV": -2.11, "lower_mark_eV": -4.8, "upper_mark_eV": -0.5}, "La 4f": {"electrons_per_atom": 0.3, "centre_eV": -1.33, "lower_mark_eV": -3.2, "upper_mark_eV": -0.2}, "Nb 4d": {"electrons_per_atom": 3.9, "centre_eV": -3.17, "lower_mark_eV": -4.5, "upper_mark_eV": -1.1}, "Ru 4d": {"electrons_per_atom": 7.3, "centre_eV": -2.34, "lower_mark_eV": -4.0, "upper_mark_eV": -0.8}}, "states_at_the_fermi_level_per_eV_per_atom": 0.83, "mean_states_per_eV_per_atom_in_ranges_from_the_fermi_level": {"−1.5 to 0 eV": 1.07, "−0.3 to 0 eV": 0.6, "0 to 0.3 eV": 0.87, "0 to 1.5 eV": 0.86}, "shares_at_the_fermi_level_percent": {"Ru 4d": 38, "Nb 4d": 23, "La 5d": 23, "La 4f": 4, "the rest": 11}, "states_at_the_fermi_level_per_eV_per_atom_of_its_element": {"La 5d": 0.76, "La 4f": 0.15, "Nb 4d": 0.77, "Ru 4d": 0.64}}, "ground_state": {"method": "r²SCAN", "program": "our DFT code", "energy_above_hull_meV_per_atom": 104, "magnetic_order": "none"}, "notes_on_the_results": {"notes": ["Within 1.5 eV of the Fermi level the density of states, per eV and atom and averaged over about 0.1 eV, is highest (1.60) at the upper end of that range. Within 1.5 eV of the Fermi level it is lowest (0.47) at −0.30 eV."]}, "run_times": {"this_property": ["Our DFT code, r²SCAN single point with density of states (4 atoms, 605 k-points, 3,969-point k-mesh for the density of states): 17 s on 4 vCPUs (Intel Xeon)."]}}